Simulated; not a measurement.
{"series": "Ions by the loss of H from RuOₙH, in the gas", "what_changes": "the number of O ligands, n", "about": "These values are gathered from the members' own records, and the series may have further members that aren't given here. A pair of members is compared in the methods that have both. The methods disagree on it if two put it in opposite orders, each by more than any stated margin, and it's otherwise too close to tell if one is within that margin. Signs are counted likewise. A percentage is null where the mean size is within the margin. Agreement between methods doesn't show that they're right.", "quantities": [{"quantity": "the threshold at 0 K of dissociative attachment, with the electron on what is lost, in eV", "methods_and_checks": ["A threshold is the least energy that an electron has to bring for the parts at rest, with no barrier or resonance calculated, and a negative one means that the step gives out energy. Single points in PySCF, in a triple-zeta basis with diffuse functions (quadruple zeta for CCSD(T)), on ωB97X-D3(BJ) structures, with a shared spin–orbit shift and, unless the value is vertical, zero-point energy. A member may never have been made. Each ion has the lowest form that any start reached. Other isomers weren't searched for, and may lie lower. Thresholds of attachment aren't checked against measurements."], "members": [{"member": "e⁻ + RuH → Ru + H⁻", "note": "One determinant may give only part of the spin–orbit lowering of the free Ru, so thresholds that produce it may be too high.", "ωB97M-V": 1.97, "PBE0-D3(BJ)": 1.98, "r²SCAN-D4": 2.03, "B2GP-PLYP-D3(BJ)": 2.02, "CCSD(T)": 1.91}, {"member": "e⁻ + Ru(O)H → RuO + H⁻", "ωB97M-V": 2.02, "PBE0-D3(BJ)": 2.1, "r²SCAN-D4": 2.13, "B2GP-PLYP-D3(BJ)": 2.17, "CCSD(T)": 2.05}, {"member": "e⁻ + RuO2H → RuO2 + H⁻", "ωB97M-V": 1.67, "PBE0-D3(BJ)": 2.03, "r²SCAN-D4": 2.38, "B2GP-PLYP-D3(BJ)": 2.13, "CCSD(T)": 1.94}], "agreement": {"margin": 0.05, "all methods": {"on_each_member's_sign": {"agree": 3, "disagree": 0}, "on_each_pair's_order": {"agree": 0, "disagree": 2, "too_close_to_tell": 1}}, "PBE0-D3(BJ) against ωB97M-V": {"on_each_member's_sign": {"agree": 3, "disagree": 0}, "on_each_pair's_order": {"agree": 1, "disagree": 0, "too_close_to_tell": 2}, "mean_difference": 0.15, "mean_absolute_difference_as_percent_of_the_mean_size": 8.0, "mean_absolute_difference_in_changes_between_members_as_percent_of_their_mean_size": 100.0}, "r²SCAN-D4 against ωB97M-V": {"on_each_member's_sign": {"agree": 3, "disagree": 0}, "on_each_pair's_order": {"agree": 0, "disagree": 2, "too_close_to_tell": 1}, "mean_difference": 0.293, "mean_absolute_difference_as_percent_of_the_mean_size": 15.5, "mean_absolute_difference_in_changes_between_members_as_percent_of_their_mean_size": 185.7}, "B2GP-PLYP-D3(BJ) against ωB97M-V": {"on_each_member's_sign": {"agree": 3, "disagree": 0}, "on_each_pair's_order": {"agree": 0, "disagree": 1, "too_close_to_tell": 2}, "mean_difference": 0.22, "mean_absolute_difference_as_percent_of_the_mean_size": 11.7, "mean_absolute_difference_in_changes_between_members_as_percent_of_their_mean_size": 117.1}, "CCSD(T) against ωB97M-V": {"on_each_member's_sign": {"agree": 3, "disagree": 0}, "on_each_pair's_order": {"agree": 1, "disagree": 0, "too_close_to_tell": 2}, "mean_difference": 0.08, "mean_absolute_difference_as_percent_of_the_mean_size": 6.4, "mean_absolute_difference_in_changes_between_members_as_percent_of_their_mean_size": 94.3}}}, {"quantity": "the threshold at 0 K of dissociative ionisation, in eV", "methods_and_checks": ["A threshold is the least energy that an electron has to bring for the parts at rest, with no barrier or resonance calculated, and a negative one means that the step gives out energy. Single points in PySCF, in a triple-zeta basis with diffuse functions (quadruple zeta for CCSD(T)), on ωB97X-D3(BJ) structures, with a shared spin–orbit shift and, unless the value is vertical, zero-point energy. A member may never have been made. Each ion has the lowest form that any start reached. Other isomers weren't searched for, and may lie lower. The check that follows covers only the members that are marked as within it. On 16 measured thresholds of dissociative ionisation (of halomethanes, three hydrides and three carbonyls), ωB97M-V is off by a mean of 0.25 eV (2.1%), which passes the limit of 3% that was set beforehand, as do its trends."], "members": [{"member": "e⁻ + RuH → Ru⁺ + H + 2 e⁻", "note": "The spin–orbit shift, which is only rough for a transition metal's ions, is 0.16 eV for this value. One determinant may give only part of the spin–orbit lowering of the free Ru⁺, so thresholds that produce it may be too high.", "ωB97M-V": 9.62, "PBE0-D3(BJ)": 9.87, "r²SCAN-D4": 10.22, "B2GP-PLYP-D3(BJ)": 9.68, "CCSD(T)": 9.84}, {"member": "e⁻ + Ru(O)H → RuO⁺ + H + 2 e⁻", "note": "The methods disagree on the spin of RuO⁺: the quartet is lower in PBE0-D3(BJ) and r²SCAN-D4, by up to 0.39 eV. The relaxed RuO⁺ is taken as the doublet in every method. In the reference determinant of CCSD(T), RuO⁺ is a mixture of spins (⟨S²⟩ is 1.04, against 0.75 for a pure doublet), which makes CCSD(T) less sure.", "ωB97M-V": 11.12, "PBE0-D3(BJ)": 11.48, "r²SCAN-D4": 11.95, "B2GP-PLYP-D3(BJ)": 11.12, "CCSD(T)": 11.3}, {"member": "e⁻ + RuO2H → RuO2⁺ + H + 2 e⁻", "ωB97M-V": 12.51, "PBE0-D3(BJ)": 12.51, "r²SCAN-D4": 12.61, "B2GP-PLYP-D3(BJ)": 12.73, "CCSD(T)": 12.5}], "agreement": {"margin": 0.05, "all methods": {"on_each_member's_sign": {"agree": 3, "disagree": 0}, "on_each_pair's_order": {"agree": 3, "disagree": 0}}, "PBE0-D3(BJ) against ωB97M-V": {"on_each_member's_sign": {"agree": 3, "disagree": 0}, "on_each_pair's_order": {"agree": 3, "disagree": 0}, "mean_difference": 0.203, "mean_absolute_difference_as_percent_of_the_mean_size": 1.8, "mean_absolute_difference_in_changes_between_members_as_percent_of_their_mean_size": 12.5}, "r²SCAN-D4 against ωB97M-V": {"on_each_member's_sign": {"agree": 3, "disagree": 0}, "on_each_pair's_order": {"agree": 3, "disagree": 0}, "mean_difference": 0.51, "mean_absolute_difference_as_percent_of_the_mean_size": 4.6, "mean_absolute_difference_in_changes_between_members_as_percent_of_their_mean_size": 25.3}, "B2GP-PLYP-D3(BJ) against ωB97M-V": {"on_each_member's_sign": {"agree": 3, "disagree": 0}, "on_each_pair's_order": {"agree": 3, "disagree": 0}, "mean_difference": 0.0933, "mean_absolute_difference_as_percent_of_the_mean_size": 0.8, "mean_absolute_difference_in_changes_between_members_as_percent_of_their_mean_size": 7.6}, "CCSD(T) against ωB97M-V": {"on_each_member's_sign": {"agree": 3, "disagree": 0}, "on_each_pair's_order": {"agree": 3, "disagree": 0}, "mean_difference": 0.13, "mean_absolute_difference_as_percent_of_the_mean_size": 1.2, "mean_absolute_difference_in_changes_between_members_as_percent_of_their_mean_size": 8.0}}}, {"quantity": "the threshold at 0 K of dissociative attachment, with the electron on what remains, in eV", "methods_and_checks": ["A threshold is the least energy that an electron has to bring for the parts at rest, with no barrier or resonance calculated, and a negative one means that the step gives out energy. Single points in PySCF, in a triple-zeta basis with diffuse functions (quadruple zeta for CCSD(T)), on ωB97X-D3(BJ) structures, with a shared spin–orbit shift and, unless the value is vertical, zero-point energy. A member may never have been made. Each ion has the lowest form that any start reached. Other isomers weren't searched for, and may lie lower. Thresholds of attachment aren't checked against measurements."], "members": [{"member": "e⁻ + RuH → Ru⁻ + H", "note": "One determinant may give only part of the spin–orbit lowering of the free Ru⁻, so thresholds that produce it may be too high.", "ωB97M-V": 1.79, "PBE0-D3(BJ)": 1.78, "r²SCAN-D4": 1.86, "B2GP-PLYP-D3(BJ)": 1.67, "CCSD(T)": 1.6}, {"member": "e⁻ + Ru(O)H → RuO⁻ + H", "note": "In the reference determinant of B2GP-PLYP-D3(BJ), RuO⁻ is a mixture of spins (⟨S²⟩ is 4.10, against 3.75 for a pure quartet), which makes B2GP-PLYP-D3(BJ) less sure.", "ωB97M-V": 1.47, "PBE0-D3(BJ)": 1.5, "r²SCAN-D4": 1.55, "B2GP-PLYP-D3(BJ)": 1.51, "CCSD(T)": 1.33}, {"member": "e⁻ + RuO2H → RuO2⁻ + H", "ωB97M-V": 0.17, "PBE0-D3(BJ)": 0.33, "r²SCAN-D4": 0.68, "B2GP-PLYP-D3(BJ)": 0.52, "CCSD(T)": 0.39}], "agreement": {"margin": 0.05, "all methods": {"on_each_member's_sign": {"agree": 3, "disagree": 0}, "on_each_pair's_order": {"agree": 3, "disagree": 0}}, "PBE0-D3(BJ) against ωB97M-V": {"on_each_member's_sign": {"agree": 3, "disagree": 0}, "on_each_pair's_order": {"agree": 3, "disagree": 0}, "mean_difference": 0.06, "mean_absolute_difference_as_percent_of_the_mean_size": 5.8, "mean_absolute_difference_in_changes_between_members_as_percent_of_their_mean_size": 10.5}, "r²SCAN-D4 against ωB97M-V": {"on_each_member's_sign": {"agree": 3, "disagree": 0}, "on_each_pair's_order": {"agree": 3, "disagree": 0}, "mean_difference": 0.22, "mean_absolute_difference_as_percent_of_the_mean_size": 19.2, "mean_absolute_difference_in_changes_between_members_as_percent_of_their_mean_size": 27.2}, "B2GP-PLYP-D3(BJ) against ωB97M-V": {"on_each_member's_sign": {"agree": 3, "disagree": 0}, "on_each_pair's_order": {"agree": 3, "disagree": 0}, "mean_difference": 0.09, "mean_absolute_difference_as_percent_of_the_mean_size": 14.9, "mean_absolute_difference_in_changes_between_members_as_percent_of_their_mean_size": 29.0}, "CCSD(T) against ωB97M-V": {"on_each_member's_sign": {"agree": 3, "disagree": 0}, "on_each_pair's_order": {"agree": 3, "disagree": 0}, "mean_difference": -0.0367, "mean_absolute_difference_as_percent_of_the_mean_size": 16.0, "mean_absolute_difference_in_changes_between_members_as_percent_of_their_mean_size": 25.3}}}]}